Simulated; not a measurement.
{"film": "amorphous Ga–Zn oxide (Ga:Zn = 1:2)", "defect": "one F in place of an O", "series": "F atoms in place of O in amorphous Ga–Zn oxide (Ga:Zn = 1:2), from site to site", "method": "Plane-wave PAW DFT in our DFT code, at the one k-point (¼, ¼, ¼) and at the film's own fixed lattice. r²SCAN found the structures, with the middle of a smooth cutoff at 330 eV in the searches and then at 540 eV. HSE06, DD-PBE0 and HISS are single points at those structures, at 510 eV. DD-PBE0 has 1/ε∞ = 0.302 of exact exchange, by the film's calculated ε∞, and HISS is a double range-separated hybrid. An even number of electrons was relaxed without spin, and then tested for a lower magnetic state in r²SCAN, but not in the hybrids. \"HSE06, relaxed\" is no single point, but has each structure converged again in HSE06. At each charge DFT relaxed starting structures about the site. Where a first round of those gave a form of the wanted sort, with an even number of electrons, a learned potential proposed more. The lowest form of that sort was taken, which needn't be the lowest in the cell. Where hops were searched, it then settled, step by step, into any lower minimum that it reaches with its charge kept, either over less than 0.2 eV or, if that minimum is no hop away, by a way no higher than its lowest hop. The film wasn't annealed about it. At +1 it's the ion F⁻ at the chosen O's site, or within 2.5 Å of it. At −1, r²SCAN searched for a form that traps two further electrons on metals, of which one lies within 4.2 Å of that site or of the ion. Where there is none, or the level (+1/−1) lies over the conduction edge, it's a shallow donor as far as this search shows, and any such trap is at most metastable. Its starts had the ion at or beside its site, so that form and level are for an ion that has had no time to diffuse away. Parting into a neutral vacancy and a distant ion is often lower, and is estimated apart, where both were calculated. That adds the vacancy's formation energy to that of the added ion that is its cell's lowest in r²SCAN, with no interaction or barrier. Charge 0 wasn't searched, since all three traps of one electron that we tested gave it to the band in a larger cell. A formation energy has the Fermi level at the same method's conduction edge, counts F from ½F₂ and O from ½O₂ at rest, and has Kumagai and Oba's correction for a charge's images. A level (q/q′) is the Fermi level at which those charges' lowest forms tie. Unless they say otherwise, levels are counted from the same method's conduction edge in the perfect cell, with its atoms at rest, so a positive one is in the band. The valence edge is that cell's highest filled level, and a level under it means that the holes would rather be in the band. Two charges' forms may lie at different places, and what is calculated from both then includes the energy of that move. The edges are from a 2×2×2 mesh through Γ. Electrons that spread over more than a quarter of the atoms are the band's, and give no value. Atoms' charges and spins, lengths and harmonic wavenumbers are r²SCAN's, the last with all but the defect's own atoms held. A free energy adds the ideal gases, those atoms' modes and an O₂'s spin states, less the chosen O's three modes for each O of the film that those atoms include or replace, and no other change in the film's vibrations or edges. To see whether the glass itself had relaxed, each of r²SCAN's forms was undone and relaxed, which can miss a gain. A form one hop away wasn't, and may include one. It's the end of a hop that was recorded, and others may end lower. In, Ga and Zn count as bonded to O, F or N within 2.65, 2.35 and 2.5 Å, and to Cl within 0.35 more. Two anions are bonded within 2.1 Å, or 2.3 with Cl. A metal's count of O leaves out an added O₂. Its bond to O is broken or made if it passes that length by 0.15 Å on both sides. Coordinates are in Å from the middle of the defect's anions, or from the O that has most of a lone hole, as are a form's distances to the chosen site and to other forms. The film's change leaves out any atom that is added or taken out, with its bonds.", "film's_making": "The film is modelled by 7 cubic, periodic and stoichiometric cells of 156 atoms, with no surface and no hydrogen of their own. A learned potential cooled each from a melt, at 30 K/ps from 1,900 to 700 K, at no pressure. Most compositions were cooled more slowly, but those like this one then tend to crystallise. 1 more of this film's cells was dropped for beginning to crystallise. r²SCAN relaxed the cells to zero pressure, though a cube keeps a shear stress of about 1 GPa, and aged them: it put a vacancy (neutral, and +2) or a proton at each O, or a hydride beside each metal atom, relaxed, undid that and relaxed again, and kept any form that was over 0.04 eV lower with no O–O or metal–metal bond. A wider search can still find lower ones. A sputtered or ALD film isn't made so, and its structure may differ.", "known_errors": "At 30 sites of ten such defects in three compositions, r²SCAN's search was repeated with up to twice the starts and other random shakes. Of their 55 forms, 51 kept their energy within 0.05 eV. The other four differed by 0.3 to 0.5 eV (20 to 35% of r²SCAN's mean gap), two each way, so a search can miss a lower form. The two that fell were among the five traps beside F or Cl, so the level (+1/−1) may well be too high, there by 0.15 eV. In cells four times as large, relaxed again in r²SCAN at the lower cutoff and with no new search, 55 formation energies moved by 0.13 eV, and 39 levels by 0.12 (root mean squares; both about 9% of that gap). Those of charged added O, of two holes and of two trapped electrons moved by up to 0.5. At the same structures, 16 r²SCAN levels differed in VASP by 0.04 eV, and 47 formation energies by 0.08 (root mean squares; 3 and 6% of that gap). From each method's conduction edge, 27 two-electron levels of added O, and of N, F or Cl in an O's place, lay on average 0.60 eV higher in r²SCAN than in the RPA with G₀W₀'s edge, and 0.42 higher in HSE06 (20 and 14% of G₀W₀'s gap). DD-PBE0's and HISS's differed from the RPA's by 2 and 4% of it (root mean squares).", "lab_check": "No energy or level of this defect in an amorphous film was compared with a measurement, so those and their trends with composition are unchecked. In crystals, the enthalpies of making ZnF₂ and GaF₃ from their metals' oxides and F₂, with O₂ given off, were compared with measured ones, at 298 K and with r²SCAN's harmonic modes. HSE06's were 2.5% off (0.05 eV for each F; a root mean square), within our bar of 0.2 eV, r²SCAN's and DD-PBE0's 3%, and HISS's 6%. In crystalline In₂O₃ and ZnO, r²SCAN's search found no form that traps further electrons. That agrees with measured films of In₂O₃ and (Mg,Zn)O, in which F is a shallow donor, though most of their F gives no carrier. HSE06's gap of amorphous InGaZnO₄ is 21% under measured ones, and DD-PBE0's and HISS's are 8 to 9% over.", "cell": {"atoms": "Ga24 Zn48 O84", "side_Å": 12.61, "film's_density_g/cm³": 5.14}, "site": "cell 3, site 113 (GaZn3), an O that was chosen at random, apart from its cell's others", "that_O_in_the_perfect_film": {"its_metals_(and_how_many_O_each_has)": "Ga at 1.92 Å (4 O), Zn at 1.96 Å (4 O), Zn at 1.99 Å (4 O), Zn at 2.09 Å (4 O)", "Bader_charge_e": -1.29, "electron's_potential_energy_over_the_mean_at_O_eV": -0.62, "atoms_within_3.5_Å_of_it_xyz": "O 0.00 0.00 0.00; Ga -0.36 1.47 -1.18; Zn 0.10 0.50 1.89; Zn -1.37 -1.42 0.27; Zn 1.70 -1.21 -0.22; O 1.05 1.55 -2.35; O -1.47 1.68 2.03; O -2.06 1.12 -1.98; O 1.36 -1.98 -1.93; O -2.08 -1.82 -1.47; O 1.20 2.36 1.71; O -0.56 3.12 -0.39; O -2.58 -1.00 1.72; O 3.28 -0.14 -0.25; O 1.94 -2.33 1.35; Zn 2.83 1.16 -1.56; Ga -0.50 3.10 1.44"}, "cell's_gap_eV": {"r²SCAN": 1.33, "HSE06": 2.56, "DD-PBE0": 3.78, "HISS": 3.45, "HSE06, relaxed": 2.59}, "calculated_static_permittivity_in_the_correction": 10.6, "charges": [{"charge": "+1", "starting_structures": "36, of which 1 went to another place or bonding", "it_is": "a fluoride ion", "its_anions": [{"atom": "F", "its_metals_(and_how_many_O_each_has)": "Zn at 1.97 Å (3 O), Zn at 2.06 Å (3 O), Zn at 2.11 Å (3 O)", "Bader_charge_e": -0.78}], "from_the_chosen_site_Å": 0.73, "film's_change": {"furthest_move": "O by 1.40 Å", "move_over_0.5_Å": "4 O, 1 Ga and 1 Zn", "bonds_broken": "4 Zn–O", "bonds_made": "1 Ga–O and 1 Zn–O"}, "atoms_within_3.5_Å_xyz": "F 0.00 0.00 0.00; Zn -1.61 -1.11 -0.23; Zn -0.69 0.48 1.88; Zn 1.75 -0.97 -0.66; O 1.89 -2.01 0.93; O -2.51 -0.49 1.45; O 1.18 -1.42 -2.40; O -1.67 2.07 1.55; O 1.10 2.79 1.09; O 3.16 0.31 -0.73; Zn 0.29 -3.07 1.10; O -2.59 -0.95 -1.78; O 0.24 -0.15 3.29; O -1.56 -2.91 0.49", "its_own_atoms'_wavenumbers_cm⁻¹": [374, 305, 186], "formation_energy_eV": {"r²SCAN": -0.8, "HSE06": -0.65, "DD-PBE0": -0.25, "HISS": -0.62, "HSE06, relaxed": -0.63}, "of_which_the_images'_correction_in_r²SCAN_eV": 0.11, "to_add_for_a_free_energy_eV": {"against": "1 bar of F₂ and 0.2 bar of O₂"}}, {"charge": "−1", "starting_structures": "62, of which 23 shared their charge with a band, or had no bond to hold it", "it_is": "a fluoride ion, with two electrons trapped near it", "its_anions": [{"atom": "F", "its_metals_(and_how_many_O_each_has)": "Ga at 1.92 Å (4 O), Zn at 2.16 Å (4 O)", "Bader_charge_e": -0.79}], "trapped_electrons": {"of_the_highest_filled_level": "Zn with 3 O has 15% (and gains 0.43 e), Zn with 3 O has 14% (and gains 0.43 e), Zn with 3 O has 13% (and gains 0.34 e)", "closest_of_those_metals": "Zn–Zn at 2.41 Å, against 2.91 in the perfect film"}, "from_the_chosen_site_Å": 5.75, "film's_change": {"furthest_move": "O by 1.32 Å", "move_over_0.5_Å": "3 O, 1 Ga and 1 Zn", "bonds_broken": "2 Zn–O", "bonds_made": "1 Ga–O"}, "atoms_within_3.5_Å_xyz": "F 0.00 0.00 0.00; Ga 0.89 -0.57 1.61; Zn -0.96 -1.93 0.16; O 0.95 -2.27 0.77; O -2.53 -0.82 0.56; O -0.52 0.05 2.69; O 2.38 0.48 1.39; Zn -2.98 0.57 -0.75; Ga 3.13 0.93 -0.28; Zn -2.45 0.18 2.18", "its_own_atoms'_wavenumbers_cm⁻¹": [399, 237, 199], "trapped_electrons'_Kohn–Sham_level_from_the_conduction_edge_eV": {"r²SCAN": -0.74, "HSE06": -1.52, "DD-PBE0": -2.61, "HISS": -2.11, "HSE06, relaxed": -1.49}, "formation_energy_eV": {"r²SCAN": -0.24, "HSE06": -0.46, "DD-PBE0": -0.95, "HISS": -0.81, "HSE06, relaxed": -0.49}, "of_which_the_images'_correction_in_r²SCAN_eV": 0.16, "to_add_for_a_free_energy_eV": {"against": "1 bar of F₂ and 0.2 bar of O₂"}}], "between_the_charges'_forms_in_r²SCAN_Å": {"+1 and −1": 5.4}, "levels_from_the_conduction_edge_eV": {"(+1/−1)": {"r²SCAN": 0.28, "HSE06": 0.1, "DD-PBE0": -0.35, "HISS": -0.1, "HSE06, relaxed": 0.07}}, "stablest_of_these_charges_at_the_conduction_edge,_before_any_hop": {"r²SCAN": "+1", "HSE06": "+1", "DD-PBE0": "−1", "HISS": "−1", "HSE06, relaxed": "+1"}, "those_methods_agree_on_it": false, "formation_energy_of_this_site's_bare_vacancy,_before_any_settling_elsewhere,_by_charge_eV": {"+2": {"r²SCAN": 3.38, "HSE06": 3.66, "DD-PBE0": 4.75, "HISS": 4.58, "HSE06, relaxed": 3.69}, "0": {"r²SCAN": 3.11, "HSE06": 2.94, "DD-PBE0": 3.0, "HISS": 3.15, "HSE06, relaxed": 2.93}}, "energy_of_filling_it_from_½F₂,_with_electrons_at_the_conduction_edge_eV": {"from charge 0 to +1": {"r²SCAN": -3.91, "HSE06": -3.59, "DD-PBE0": -3.25, "HISS": -3.76, "HSE06, relaxed": -3.56}, "from charge +2 to +1": {"r²SCAN": -4.18, "HSE06": -4.31, "DD-PBE0": -5.0, "HISS": -5.2, "HSE06, relaxed": -4.32}}, "if_it_parts_into_that_vacancy_and_a_distant_ion": {"added_ions_compared_in_this_cell": 2, "formation_energy_of_the_lowest_at_−1_eV": {"r²SCAN": -3.66, "HSE06": -3.71, "DD-PBE0": -4.31, "HISS": -4.38, "HSE06, relaxed": -3.72}, "its_sum_with_the_neutral_vacancy's_eV": {"r²SCAN": -0.55, "HSE06": -0.76, "DD-PBE0": -1.31, "HISS": -1.23, "HSE06, relaxed": -0.79}, "that_sum_over_the_searched_form_at_−1_eV": {"r²SCAN": -0.32, "HSE06": -0.31, "DD-PBE0": -0.35, "HISS": -0.42, "HSE06, relaxed": -0.3}, "level_(+1/−1)_with_that_sum,_from_the_conduction_edge_eV": {"r²SCAN": 0.12, "HSE06": -0.06, "DD-PBE0": -0.53, "HISS": -0.31, "HSE06, relaxed": -0.08}}, "notes": ["At charge −1 the ion lies 5.8 Å from its site, so that form may be better seen as an added ion near a neutral vacancy.", "At charge +1, the film doesn't go back once the defect is undone, but in r²SCAN stays 0.37 eV over where it began.", "At charge −1, the film doesn't go back once the defect is undone, but in r²SCAN stays 0.33 eV over where it began.", "In r²SCAN, HSE06 and relaxed HSE06 it's a shallow donor here, unless the ion can leave its site behind, and this form at −1 is at most metastable."], "note_on_the_runs": "A run of rough relaxations has up to four, with the time of all and the steps of the longest.", "run_times": ["rough r²SCAN relaxations of a search, in our DFT code, 44 runs (156 atoms): 56 to 4,642 s each on 4 vCPUs (AMD EPYC, Intel Xeon).", "relaxations with a learned potential, and not DFT, 2 runs (156 atoms): 5 to 7 s each on one shared H100.", "r²SCAN relaxation and single point, in our DFT code, 5 runs (156 atoms): 153 to 292 s each on 8 vCPUs (AMD EPYC, Intel Xeon).", "single points in HSE06, DD-PBE0, HISS, with the search for lower states, in our DFT code, 3 runs (156 atoms): 36 to 38 s each on one H100.", "HSE06 relaxation and single point, in our DFT code, 3 runs (156 atoms): 20 to 29 s each on one H100.", "r²SCAN force constants by finite differences, in our DFT code, 3 runs (156 atoms): 233 to 722 s each on 8 vCPUs (Intel Xeon).", "the molecule F₂ in each method, with its modes, in our DFT code (2 atoms): 195 s on 8 vCPUs (AMD EPYC).", "the molecule O₂ in each method, in our DFT code (2 atoms): 43 s on one H200.", "single points in r²SCAN, HSE06, DD-PBE0, HISS, with the search for lower states, in our DFT code (156 atoms): 112 s on one H100.", "single points in HSE06, with the search for lower states, in our DFT code (156 atoms): 38 s on one H100."]}